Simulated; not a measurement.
{"formula": "Zn2SnGeAs4", "space_group": "I-4", "property": "orbital make-up of the electronic states", "method": {"name": "r²SCAN, with Löwdin's projections of the states", "program": "our DFT code", "known_error": "In our tests on 61 crystals, our DFT code and VASP agreed within 0.05 eV on a centre and 1 point on a share nine times in ten, but another choice of orbitals often changes a share by 10 to 60% of itself, and typically moves a centre by 0.1 eV, or by 0.3 for an early metal's d and 0.7 for a metal's p."}, "notes": ["Our DFT code projects the states on free atoms' orbitals, made orthogonal by Löwdin's method, and our own script averages over energy, so counts and shares are approximate.", "A shell's centre is the mean energy of the middle 80% of its filled states, over all its element's atoms, and its marks are the means around their 10% and 90% points. Its count includes its share of the bonds, so a formally empty shell has one too.", "In our tests against measurement (in arXiv:1505.05245 and arXiv:2007.11150), r²SCAN put the d states of Zn and Cd 1.6 to 3.2 eV too high.", "Energies are from the valence-band top, and states are counted down to −17 eV. A shell may have gaps between its marks, so its centre is a mean and needn't be a level. Weight in a distant band can pull a mark far out, and the centre too.", "The shares of the highest filled and the lowest empty state are means over any states that are degenerate with them. Those within 0.3 eV can differ, since a flatter band nearby can outweigh that state.", "The rest of the states lies in shells that aren't named, such as most elements' outer s, or in no orbital, as between the atoms. Most metals' empty p shells aren't projected on, so their neighbours' counts and shares take in part of that weight.", "These states are calculated without spin–orbit coupling, which would split Sn 5p."], "caution": "Some of these results are doubtful; see the notes after them.", "values": {"filled_shells": {"Zn 3d": {"electrons_per_atom": 10.0, "centre_eV": -7.03, "lower_mark_eV": -7.3, "upper_mark_eV": -6.7}, "Sn 5s": {"electrons_per_atom": 1.3, "centre_eV": -8.1, "lower_mark_eV": -12.2, "upper_mark_eV": -5.1}, "Sn 5p": {"electrons_per_atom": 2.2, "centre_eV": null, "lower_mark_eV": null, "upper_mark_eV": -1.6}, "Ge 4s": {"electrons_per_atom": 1.3, "centre_eV": -9.58, "lower_mark_eV": -12.8, "upper_mark_eV": -5.8}, "Ge 4p": {"electrons_per_atom": 2.4, "centre_eV": null, "lower_mark_eV": null, "upper_mark_eV": -2.0}, "As 4s": {"electrons_per_atom": 1.7, "centre_eV": -10.97, "lower_mark_eV": -12.6, "upper_mark_eV": -5.3}, "As 4p": {"electrons_per_atom": 4.0, "centre_eV": -2.94, "lower_mark_eV": -6.6, "upper_mark_eV": -0.9}}, "shares_within_0.3_eV_of_the_valence_band_top_percent": {"As 4p": 86, "Sn 5p": 3, "Zn 3d": 3, "Ge 4p": 2, "As 4s": 1, "the rest": 5}, "shares_within_0.3_eV_of_the_conduction_band_bottom_percent": {"As 4s": 27, "As 4p": 26, "Ge 4s": 14, "Sn 5s": 10, "the rest": 23}, "shares_of_the_highest_filled_state_percent": {"As 4p": 88, "Zn 3d": 3, "Sn 5p": 3, "Ge 4p": 1, "As 4s": 1, "the rest": 4}, "shares_of_the_lowest_empty_state_percent": {"As 4s": 32, "As 4p": 16, "Ge 4s": 15, "Sn 5s": 11, "the rest": 26}}, "structure": {"cell": {"a": 5.767, "c": 11.492}, "sites": [["Zn", "2a", 0, 0, 0], ["Zn", "2c", 0, 0.5, 0.25], ["Sn", "2b", 0, 0, 0.5], ["Ge", "2d", 0, 0.5, 0.75], ["As", "8g", 0.236, 0.2392, 0.8698]], "relaxed_in": "r²SCAN", "starting_structure": "a calculated one from the Open Quantum Materials Database"}, "ground_state": {"method": "r²SCAN", "program": "our DFT code", "energy_above_hull_meV_per_atom": 6, "magnetic_order": "none"}, "notes_on_the_results": {"notes": ["Part of Sn 5p lies far down, among the s bands, which pull its lower mark down to −11.5 eV, and can pull its centre too, which comes out at −4.43 eV, so neither is given as a value.", "Part of Ge 4p lies far down, among the s bands, which pull its lower mark down to −11.4 eV, and can pull its centre too, which comes out at −4.87 eV, so neither is given as a value.", "At the conduction-band bottom the band is so light that few k-points lie near it, so the shares within 0.3 eV of it may be off by 10 points.", "The remaining notes are on the crystal's structure and ground state.", "In r²SCAN, a gap as narrow as this crystal's is often half the real one, or less."]}, "run_times": {"this_property": ["Our DFT code, r²SCAN single point with density of states (8 atoms, 6×6×6 k-mesh, 11×11×11 k-mesh for the density of states): 15 s on 16 vCPUs (AMD EPYC)."]}}